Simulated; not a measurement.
{"material": "amorphous Al₁O₀.₃₃N₀.₇₈ on monolayer MoSe₂", "family": "amorphous insulators on monolayer channels", "design": {"channel": "MoSe2", "host": "Al", "guest": null, "share": 0.1, "nitrogen": 0.7}, "what": "one periodic stack of amorphous Al₁O₀.₃₃N₀.₇₈ and monolayer MoSe₂, with two interfaces", "formula": "Al78Mo12H8N62O28Se24", "method": "A stack is periodic, with one perfect trigonal prismatic sheet of 12 formula units between the two faces of a film of the insulator. The film was melted and quenched alone by the learned potential PET-MAD, with every mass set to 25 u, and four hydrogens on each face, which extra anions balance (two H₂O in an oxide). Restraints kept it within 21 Å, the anions apart, and each hydrogen on an anion near its face. That potential, with D3's dispersion, laid the sheet on the film and set the stack's height. Then r²SCAN+rVV10 relaxed its atoms for up to about eight steps at Γ, and r²SCAN at one other k-point lined up the sheet and the film's middle by the potentials at their atoms. The insulator's edges are medians over 6 cells of the glass alone, which PET-MAD quenched and r²SCAN relaxed. They are from PBE0 with 1/ε∞ of exact exchange, in one snapshot of PET-MAD's zero-point and 300 K vibrations. The sheet is cut from the 2H crystal, as r²SCAN+rVV10 relaxes that. Its edges are the free sheet's in HSE06, each moved as spin–orbit coupling moves r²SCAN's. The code is our DFT code, but for the crystal, the spin–orbit shifts and the glass's ε∞, which are VASP's.", "check_against_measurements": {"summary": "This method failed its check, against 20 barriers for holes by photoemission on MoS₂ and WS₂ of one or more layers. A change of insulator was 1.31 eV off (root mean square), where 0.5 was allowed and predicting no change gives 1.28. The values were 1.0 eV off, and the worst, one each of TiO₂ and ZnO, 2.5 eV. Three changes of channel on silica were 0.95 eV off, against 0.57. Six conduction edges by internal photoemission were from 0.4 eV too low to 1.4 eV too high. These figures are from before hydrogen was tethered to the anions in the melt. The channel's gap, which the barrier for electrons subtracts, is unchecked, as are the density, the permittivity and the bonds.", "properties": {}}, "caveats": ["The barriers rest on the dipoles of the film's faces, which the potential and the assumed amount of hydrogen set, and the standard errors leave that out. The potential feels no long-range field, and nothing keeps a film unpolarised. So a stack's barriers are for the film's middle, between faces whose own can differ by 2 eV. An insulator that is grown on a sheet may meet it quite differently, and its screening of the sheet's gap isn't included.", "A stack has a gap if r²SCAN gives it over 0.3 eV at its one k-point. The others are averaged in, and the mean is unsound if they are the majority.", "By our own rule, a cell is partly crystallised if its cations' strongest Bragg peak is over half a perfect crystal's. Glassy ones have 0.15 to 0.4 of it, and some lie between.", "The hybrid's gaps of these glasses can miss those of real films by about 2 eV either way. Silica's is 9.9 eV against a measured 8.9 (Afanas'ev and Stesmans, 2000).", "The quick quench leaves defects in some films, such as molecules of water, or silicon with under four anions."], "this_stack": {"electron_barrier_ev": 0.791, "hole_barrier_ev": 1.772, "r2scan_gap_at_one_k_point_ev": 0.965}, "mean_of_all_stacks": {"electron_barrier_ev": 1.327, "hole_barrier_ev": 1.237, "percent_with_a_gap": 93.75}, "partly_crystallised": false, "strongest_bragg_peak_of_the_cations": 0.245, "closest_pair_across_without_hydrogen": {"atoms": "Se–N", "angstrom": 2.61}, "hydrogens_on_no_anion": 0, "oxygens_with_two_or_more_hydrogens": 0, "quench_ps": 14.7, "structure_from_learned_potential": {"lattice_angstrom": [[11.46, 0.0, 0.0], [-5.73, 9.924, 0.0], [0.0, 0.0, 26.216]], "sites_fractional": [["Mo", 0.1418, 0.6486, 0.0686], ["Se", 0.8096, 0.3165, 0.0049], ["Se", 0.8066, 0.3141, 0.1312], ["Mo", 0.3093, 0.9826, 0.0674], ["Se", 0.9753, 0.6487, 0.0053], ["Se", 0.9746, 0.6473, 0.1318], ["Mo", 0.1413, 0.1484, 0.0695], ["Se", 0.8083, 0.8151, 0.0044], ["Se", 0.804, 0.8137, 0.1292], ["Mo", 0.3077, 0.4824, 0.0692], ["Se", 0.9762, 0.1493, 0.0053], ["Se", 0.9719, 0.1474, 0.1316], ["Mo", 0.4739, 0.8154, 0.0676], ["Se", 0.142, 0.482, 0.0055], ["Se", 0.1405, 0.482, 0.1322], ["Mo", 0.4746, 0.3153, 0.0684], ["Se", 0.1383, 0.9796, 0.0067], ["Se", 0.139, 0.9807, 0.1317], ["Mo", 0.6396, 0.6471, 0.0672], ["Se", 0.3069, 0.3156, 0.0064], ["Se", 0.3089, 0.3159, 0.1324], ["Mo", 0.807, 0.9819, 0.0675], ["Se", 0.4726, 0.6472, 0.0046], ["Se", 0.476, 0.6513, 0.131], ["Mo", 0.641, 0.1495, 0.0672], ["Se", 0.3068, 0.8146, 0.0044], ["Se", 0.3089, 0.8166, 0.1309], ["Mo", 0.8082, 0.4818, 0.0684], ["Se", 0.4737, 0.1494, 0.0042], ["Se", 0.4753, 0.1486, 0.1312], ["Mo", 0.9735, 0.8134, 0.0687], ["Se", 0.6411, 0.4806, 0.0047], ["Se", 0.6413, 0.4824, 0.1312], ["Mo", 0.9749, 0.3159, 0.0685], ["Se", 0.6401, 0.9809, 0.0044], ["Se", 0.6406, 0.9837, 0.1299], ["Al", 0.8851, 0.8157, 0.5138], ["N", 0.4019, 0.8546, 0.3583], ["Al", 0.5667, 0.7172, 0.6728], ["Al", 0.5148, 0.4565, 0.7291], ["Al", 0.3706, 0.985, 0.3846], ["Al", 0.5721, 0.2984, 0.3784], ["Al", 0.178, 0.0313, 0.7766], ["N", 0.115, 0.3703, 0.6355], ["N", 0.1847, 0.5174, 0.522], ["Al", 0.3188, 0.9716, 0.6889], ["Al", 0.5124, 0.1695, 0.7606], ["O", 0.5254, 0.2175, 0.8293], ["Al", 0.4925, 0.7313, 0.7847], ["N", 0.273, 0.667, 0.264], ["Al", 0.5743, 0.8146, 0.5441], ["Al", 0.7235, 0.1624, 0.6847], ["Al", 0.1138, 0.0529, 0.3658], ["N", 0.2753, 0.3985, 0.4499], ["Al", 0.0715, 0.4574, 0.5827], ["N", 0.1467, 0.1047, 0.6362], ["Al", 0.2495, 0.2297, 0.2949], ["Al", 0.7731, 0.3563, 0.2913], ["N", 0.5095, 0.5877, 0.2622], ["N", 0.6713, 0.9702, 0.5006], ["N", 0.8328, 0.3577, 0.8041], ["N", 0.7598, 0.6834, 0.5562], ["N", 0.0509, 0.7366, 0.2899], ["Al", 0.5801, 0.4801, 0.612], ["O", 0.5437, 0.4203, 0.5354], ["Al", 0.8534, 0.0752, 0.5221], ["Al", 0.9021, 0.749, 0.5987], ["N", 0.3883, 0.1527, 0.5549], ["N", 0.3927, 0.3813, 0.6155], ["N", 0.6163, 0.5779, 0.6733], ["O", 0.3745, 0.8595, 0.6695], ["O", 0.1443, 0.6337, 0.6078], ["Al", 0.1754, 0.0597, 0.5577], ["N", 0.445, 0.0073, 0.452], ["N", 0.2996, 0.5362, 0.3547], ["N", 0.1175, 0.0471, 0.2937], ["Al", 0.2981, 0.6802, 0.3792], ["N", 0.8798, 0.6875, 0.3711], ["Al", 0.0769, 0.203, 0.6042], ["N", 0.6133, 0.0935, 0.7406], ["Al", 0.5847, 0.89, 0.3601], ["N", 0.7131, 0.0425, 0.3983], ["Al", 0.0716, 0.6781, 0.658], ["Al", 0.0468, 0.9488, 0.6728], ["N", 0.376, 0.9478, 0.8596], ["N", 0.8718, 0.8398, 0.6521], ["O", 0.4026, 0.1354, 0.6608], ["N", 0.622, 0.8466, 0.6183], ["Al", 0.692, 0.2548, 0.8441], ["Al", 0.2899, 0.8753, 0.8005], ["N", 0.0536, 0.293, 0.8641], ["O", 0.2047, 0.0241, 0.4862], ["Al", 0.6271, 0.5933, 0.5119], ["N", 0.1958, 0.3543, 0.2687], ["N", 0.8412, 0.3558, 0.6881], ["O", 0.1176, 0.5909, 0.7044], ["O", 0.7245, 0.4955, 0.2787], ["Al", 0.6339, 0.5974, 0.398], ["Al", 0.8334, 0.8277, 0.36], ["N", 0.8111, 0.7973, 0.2903], ["Al", 0.1863, 0.3738, 0.3836], ["N", 0.0045, 0.3089, 0.3701], ["Al", 0.3772, 0.1082, 0.8678], ["O", 0.1163, 0.8519, 0.8013], ["N", 0.0378, 0.8776, 0.5582], ["O", 0.46, 0.137, 0.3483], ["N", 0.9589, 0.4343, 0.2778], ["Al", 0.3232, 0.544, 0.2859], ["N", 0.58, 0.8853, 0.2888], ["Al", 0.7836, 0.426, 0.7484], ["Al", 0.6125, 0.3647, 0.4818], ["O", 0.8773, 0.9493, 0.4892], ["Al", 0.951, 0.8041, 0.7808], ["N", 0.2612, 0.1437, 0.9014], ["N", 0.3386, 0.968, 0.2584], ["N", 0.3318, 0.0262, 0.7551], ["O", 0.9026, 0.0768, 0.5875], ["N", 0.8964, 0.6146, 0.6412], ["N", 0.1773, 0.2262, 0.5436], ["Al", 0.3041, 0.4485, 0.6565], ["Al", 0.071, 0.761, 0.3618], ["Al", 0.8133, 0.9505, 0.8431], ["Al", 0.5374, 0.9626, 0.869], ["N", 0.5301, 0.4411, 0.3624], ["Al", 0.3486, 0.5637, 0.4832], ["Al", 0.3939, 0.8391, 0.2851], ["N", 0.8201, 0.6375, 0.7515], ["N", 0.4662, 0.2624, 0.442], ["N", 0.6544, 0.1841, 0.2637], ["O", 0.8296, 0.0774, 0.6847], ["Al", 0.4805, 0.1443, 0.2787], ["N", 0.8964, 0.4012, 0.5707], ["N", 0.2331, 0.2395, 0.3662], ["Al", 0.7633, 0.931, 0.4373], ["Al", 0.3654, 0.3074, 0.5526], ["Al", 0.8853, 0.1197, 0.363], ["Al", 0.8637, 0.6, 0.4344], ["N", 0.6345, 0.8117, 0.7363], ["O", 0.1342, 0.6641, 0.3937], ["Al", 0.7176, 0.0564, 0.2618], ["Al", 0.5494, 0.456, 0.2911], ["Al", 0.8199, 0.4297, 0.6249], ["Al", 0.315, 0.2289, 0.6594], ["N", 0.9361, 0.4858, 0.4519], ["N", 0.195, 0.7588, 0.5006], ["Al", 0.247, 0.6957, 0.5554], ["Al", 0.6687, 0.9805, 0.7674], ["O", 0.3416, 0.6949, 0.4473], ["Al", 0.9299, 0.9797, 0.2587], ["N", 0.0505, 0.2957, 0.7467], ["N", 0.3333, 0.3457, 0.7126], ["N", 0.3837, 0.6176, 0.6796], ["N", 0.2013, 0.1803, 0.8077], ["N", 0.421, 0.835, 0.5558], ["N", 0.689, 0.5405, 0.4552], ["Al", 0.8008, 0.6677, 0.6839], ["O", 0.8193, 0.8083, 0.8177], ["O", 0.7647, 0.9391, 0.2232], ["Al", 0.9426, 0.0926, 0.7387], ["Al", 0.6371, 0.0819, 0.4575], ["Al", 0.5151, 0.1848, 0.6065], ["N", 0.6649, 0.7737, 0.3935], ["Al", 0.0272, 0.3963, 0.6945], ["Al", 0.9351, 0.2677, 0.8051], ["Al", 0.8584, 0.6631, 0.2976], ["Al", 0.3755, 0.3377, 0.409], ["O", 0.951, 0.0225, 0.8831], ["Al", 0.5016, 0.9111, 0.6189], ["N", 0.0223, 0.9141, 0.2119], ["N", 0.9364, 0.9963, 0.3862], ["Al", 0.6972, 0.7027, 0.7726], ["O", 0.3437, 0.755, 0.7717], ["Al", 0.3007, 0.6975, 0.7054], ["O", 0.6892, 0.2569, 0.4863], ["N", 0.892, 0.124, 0.2902], ["Al", 0.9023, 0.3832, 0.3912], ["Al", 0.1425, 0.9169, 0.262], ["O", 0.9576, 0.7568, 0.4674], ["O", 0.6011, 0.0954, 0.6269], ["Al", 0.8019, 0.9519, 0.635], ["O", 0.188, 0.9353, 0.3797], ["Al", 0.0946, 0.6058, 0.2703], ["Al", 0.1126, 0.8518, 0.4992], ["O", 0.5249, 0.5747, 0.7814], ["Al", 0.382, 0.1107, 0.4841], ["Al", 0.0131, 0.3109, 0.2935], ["O", 0.596, 0.3527, 0.7412], ["O", 0.6391, 0.3601, 0.6167], ["N", 0.8408, 0.0788, 0.7942], ["Al", 0.1168, 0.1503, 0.8698], ["N", 0.6688, 0.1287, 0.8891], ["Al", 0.1202, 0.6041, 0.463], ["N", 0.5994, 0.8673, 0.8335], ["O", 0.1423, 0.8566, 0.6734], ["N", 0.0177, 0.974, 0.7402], ["N", 0.746, 0.3497, 0.3639], ["Al", 0.2064, 0.2932, 0.7612], ["Al", 0.38, 0.8486, 0.4858], ["N", 0.5101, 0.6508, 0.5131], ["Al", 0.6566, 0.788, 0.2619], ["Al", 0.1304, 0.3172, 0.4969], ["N", 0.9472, 0.2411, 0.4934], ["O", 0.427, 0.2791, 0.273], ["Al", 0.8709, 0.3481, 0.5046], ["H", 0.1856, 0.3438, 0.2298], ["H", 0.3524, 0.9617, 0.2199], ["H", 0.9587, 0.8239, 0.1952], ["H", 0.4932, 0.5633, 0.2241], ["H", 0.7444, 0.1382, 0.9125], ["H", 0.2454, 0.1033, 0.9369], ["H", 0.0013, 0.2794, 0.8971], ["H", 0.1286, 0.3914, 0.8662]]}, "structure_after_r2scan": {"lattice_angstrom": [[11.46, 0.0, 0.0], [-5.73, 9.924, 0.0], [0.0, 0.0, 26.216]], "sites_fractional": [["Mo", 0.1115, 0.632, 0.0606], ["Se", 0.7821, 0.3026, 0.9969], ["Se", 0.7762, 0.2967, 0.1238], ["Mo", 0.2802, 0.9657, 0.0564], ["Se", 0.9451, 0.6318, 0.9972], ["Se", 0.9451, 0.6321, 0.1244], ["Mo", 0.1117, 0.132, 0.0594], ["Se", 0.7789, 0.7985, 0.9964], ["Se", 0.7779, 0.7985, 0.1233], ["Mo", 0.2784, 0.4652, 0.0604], ["Se", 0.944, 0.133, 0.9971], ["Se", 0.9454, 0.1301, 0.1242], ["Mo", 0.4436, 0.7968, 0.0594], ["Se", 0.1112, 0.465, 0.9975], ["Se", 0.1121, 0.4654, 0.1243], ["Mo", 0.4449, 0.2985, 0.0582], ["Se", 0.1071, 0.9627, 0.9966], ["Se", 0.1172, 0.9679, 0.1217], ["Mo", 0.6114, 0.632, 0.0596], ["Se", 0.2768, 0.2997, 0.996], ["Se", 0.2796, 0.2976, 0.1231], ["Mo", 0.7782, 0.9646, 0.06], ["Se", 0.444, 0.6301, 0.9962], ["Se", 0.4452, 0.6325, 0.1236], ["Mo", 0.6128, 0.1326, 0.0582], ["Se", 0.2763, 0.7943, 0.9954], ["Se", 0.2792, 0.8017, 0.1226], ["Mo", 0.7785, 0.4655, 0.0606], ["Se", 0.448, 0.1338, 0.9934], ["Se", 0.4454, 0.1317, 0.121], ["Mo", 0.9452, 0.7986, 0.0604], ["Se", 0.6137, 0.467, 0.9961], ["Se", 0.6094, 0.4639, 0.123], ["Mo", 0.9449, 0.2986, 0.061], ["Se", 0.6098, 0.9613, 0.996], ["Se", 0.6107, 0.9659, 0.1223], ["Al", 0.8955, 0.8252, 0.515], ["N", 0.4057, 0.8598, 0.3597], ["Al", 0.5742, 0.7205, 0.6749], ["Al", 0.522, 0.4592, 0.7318], ["Al", 0.375, 0.9904, 0.3859], ["Al", 0.5779, 0.3037, 0.3794], ["Al", 0.1884, 0.0379, 0.7835], ["N", 0.1212, 0.3753, 0.6368], ["N", 0.1909, 0.5232, 0.5236], ["Al", 0.328, 0.9771, 0.6937], ["Al", 0.5221, 0.1724, 0.7662], ["O", 0.5353, 0.2164, 0.8359], ["Al", 0.5026, 0.7332, 0.7873], ["N", 0.2762, 0.6722, 0.265], ["Al", 0.5818, 0.8198, 0.5461], ["Al", 0.7314, 0.1671, 0.6878], ["Al", 0.1184, 0.0578, 0.3663], ["N", 0.281, 0.4037, 0.4512], ["Al", 0.0781, 0.4622, 0.5839], ["N", 0.1524, 0.1095, 0.639], ["Al", 0.2531, 0.2337, 0.2956], ["Al", 0.7769, 0.3606, 0.2917], ["N", 0.5124, 0.5924, 0.2628], ["N", 0.6787, 0.9755, 0.5024], ["N", 0.8408, 0.3619, 0.8071], ["N", 0.7693, 0.6972, 0.5572], ["N", 0.0531, 0.7407, 0.2909], ["Al", 0.5842, 0.4802, 0.6149], ["O", 0.5543, 0.427, 0.5386], ["Al", 0.8598, 0.08, 0.5241], ["Al", 0.9102, 0.7567, 0.6002], ["N", 0.3948, 0.157, 0.5576], ["N", 0.3985, 0.3843, 0.6176], ["N", 0.6236, 0.5804, 0.6757], ["O", 0.3826, 0.8645, 0.6729], ["O", 0.1513, 0.6392, 0.6091], ["Al", 0.1848, 0.0657, 0.5593], ["N", 0.4524, 0.0132, 0.4535], ["N", 0.3041, 0.5416, 0.3558], ["N", 0.1218, 0.0518, 0.2948], ["Al", 0.3025, 0.6855, 0.3805], ["N", 0.8839, 0.693, 0.3725], ["Al", 0.0828, 0.2069, 0.6062], ["N", 0.6226, 0.0974, 0.744], ["Al", 0.589, 0.8945, 0.3618], ["N", 0.7185, 0.0474, 0.3998], ["Al", 0.0801, 0.6849, 0.6594], ["Al", 0.056, 0.9532, 0.676], ["N", 0.3906, 0.9396, 0.8639], ["N", 0.8808, 0.8447, 0.6549], ["O", 0.408, 0.139, 0.6639], ["N", 0.6296, 0.8508, 0.6206], ["Al", 0.7044, 0.2586, 0.8487], ["Al", 0.2988, 0.8753, 0.8049], ["N", 0.0574, 0.2936, 0.8678], ["O", 0.2135, 0.0304, 0.4882], ["Al", 0.6349, 0.5999, 0.5144], ["N", 0.1994, 0.359, 0.2698], ["N", 0.8476, 0.3611, 0.6906], ["O", 0.1252, 0.5969, 0.7058], ["O", 0.7279, 0.5003, 0.2799], ["Al", 0.6417, 0.603, 0.3994], ["Al", 0.8372, 0.833, 0.3611], ["N", 0.8105, 0.8005, 0.2924], ["Al", 0.1911, 0.3783, 0.3842], ["N", 0.009, 0.3128, 0.3708], ["Al", 0.3949, 0.0981, 0.8761], ["O", 0.1255, 0.8504, 0.8048], ["N", 0.0474, 0.8844, 0.5599], ["O", 0.465, 0.1423, 0.3498], ["N", 0.9624, 0.4381, 0.2785], ["Al", 0.326, 0.549, 0.2866], ["N", 0.5831, 0.8898, 0.2909], ["Al", 0.7918, 0.4319, 0.7516], ["Al", 0.6205, 0.3715, 0.4832], ["O", 0.8876, 0.9583, 0.4901], ["Al", 0.9622, 0.8053, 0.7828], ["N", 0.2446, 0.1014, 0.8928], ["N", 0.3413, 0.9726, 0.2588], ["N", 0.3415, 0.0303, 0.7608], ["O", 0.9093, 0.0795, 0.5896], ["N", 0.9042, 0.6201, 0.6421], ["N", 0.1855, 0.2319, 0.5459], ["Al", 0.3103, 0.4534, 0.6577], ["Al", 0.0756, 0.7664, 0.3623], ["Al", 0.8185, 0.9493, 0.8449], ["Al", 0.5531, 0.9576, 0.8741], ["N", 0.536, 0.4464, 0.3641], ["Al", 0.3545, 0.5692, 0.4844], ["Al", 0.3973, 0.8444, 0.2861], ["N", 0.8289, 0.6385, 0.7531], ["N", 0.4726, 0.2688, 0.4442], ["N", 0.6573, 0.1882, 0.2645], ["O", 0.8383, 0.0811, 0.6879], ["Al", 0.4831, 0.1484, 0.2796], ["N", 0.9029, 0.4067, 0.5726], ["N", 0.2385, 0.2447, 0.3673], ["Al", 0.7732, 0.9388, 0.438], ["Al", 0.3736, 0.3133, 0.5543], ["Al", 0.8895, 0.1238, 0.3632], ["Al", 0.8709, 0.6069, 0.4357], ["N", 0.6429, 0.8133, 0.7383], ["O", 0.1386, 0.6696, 0.3953], ["Al", 0.72, 0.0598, 0.2625], ["Al", 0.553, 0.4612, 0.2922], ["Al", 0.8264, 0.434, 0.6271], ["Al", 0.3208, 0.233, 0.6618], ["N", 0.9413, 0.49, 0.4535], ["N", 0.2032, 0.7645, 0.5022], ["Al", 0.2543, 0.7009, 0.5568], ["Al", 0.6799, 0.9836, 0.7689], ["O", 0.3488, 0.7007, 0.4485], ["Al", 0.93, 0.9805, 0.2585], ["N", 0.0564, 0.3045, 0.7482], ["N", 0.341, 0.3531, 0.7141], ["N", 0.3912, 0.6225, 0.6805], ["N", 0.1975, 0.1895, 0.8073], ["N", 0.4283, 0.8412, 0.558], ["N", 0.6963, 0.547, 0.4573], ["Al", 0.8089, 0.671, 0.6855], ["O", 0.8304, 0.8095, 0.8193], ["O", 0.7628, 0.9413, 0.2232], ["Al", 0.9559, 0.0971, 0.7421], ["Al", 0.6436, 0.0864, 0.4588], ["Al", 0.521, 0.1876, 0.6096], ["N", 0.6702, 0.7788, 0.396], ["Al", 0.0331, 0.4025, 0.696], ["Al", 0.9419, 0.271, 0.8074], ["Al", 0.8613, 0.6686, 0.2985], ["Al", 0.3808, 0.3427, 0.4102], ["O", 0.9534, 0.0217, 0.8861], ["Al", 0.5083, 0.9146, 0.6215], ["N", 0.0164, 0.9144, 0.2134], ["N", 0.941, 0.0017, 0.3874], ["Al", 0.707, 0.7056, 0.7747], ["O", 0.3524, 0.7548, 0.7743], ["Al", 0.3086, 0.7014, 0.7077], ["O", 0.6958, 0.2622, 0.4881], ["N", 0.8949, 0.1269, 0.2907], ["Al", 0.9076, 0.388, 0.3922], ["Al", 0.1415, 0.9206, 0.2607], ["O", 0.9658, 0.763, 0.4691], ["O", 0.6079, 0.0992, 0.6299], ["Al", 0.8098, 0.9562, 0.6377], ["O", 0.1925, 0.9401, 0.3812], ["Al", 0.0978, 0.6104, 0.2719], ["Al", 0.1211, 0.8581, 0.5004], ["O", 0.5334, 0.5778, 0.7838], ["Al", 0.3903, 0.1166, 0.4861], ["Al", 0.0164, 0.3147, 0.2938], ["O", 0.6019, 0.355, 0.746], ["O", 0.6451, 0.3626, 0.6201], ["N", 0.8509, 0.0816, 0.7965], ["Al", 0.1161, 0.1488, 0.8696], ["N", 0.686, 0.1278, 0.8904], ["Al", 0.125, 0.6094, 0.4644], ["N", 0.6137, 0.8669, 0.8354], ["O", 0.1522, 0.8623, 0.676], ["N", 0.029, 0.975, 0.744], ["N", 0.7517, 0.355, 0.3648], ["Al", 0.2139, 0.3065, 0.7619], ["Al", 0.3875, 0.8538, 0.487], ["N", 0.5139, 0.653, 0.5164], ["Al", 0.6576, 0.7917, 0.2628], ["Al", 0.1377, 0.3225, 0.4988], ["N", 0.9546, 0.2472, 0.4967], ["O", 0.4311, 0.2841, 0.2745], ["Al", 0.8771, 0.3532, 0.5065], ["H", 0.1894, 0.3476, 0.231], ["H", 0.3575, 0.9679, 0.2205], ["H", 0.9513, 0.8265, 0.1956], ["H", 0.4952, 0.5668, 0.2248], ["H", 0.7634, 0.1383, 0.9123], ["H", 0.1964, 0.0198, 0.9164], ["H", 0.0019, 0.2779, 0.9002], ["H", 0.1324, 0.3915, 0.8715]]}, "definitions": "The barrier for holes is the channel's valence edge less the insulator's, and that for electrons is the insulator's conduction edge less the channel's. By our own rule, the glass's valence edge passes over one filled level for every 20 anions, which in oxides usually puts it 0.2 to 0.7 eV under the highest, and with nitrogen can put it further. Its conduction edge passes over up to as many empty levels that are spread over fewer than ten atoms.", "run_times": ["r²SCAN and HSE06 on the channel in our DFT code, 2 runs (3 to 12 atoms): 10 to 58 s each on 16 vCPUs (AMD EPYC).", "melt, quench and vibrations of the glass with PET-MAD, 6 runs (135 atoms): 2,981 to 3,969 s each on 4 vCPUs (AMD EPYC).", "r²SCAN relaxation of the glass in our DFT code, 6 runs (135 atoms): 101 to 313 s each on 16 vCPUs (AMD EPYC, Intel Xeon).", "levels of the glass in our DFT code, once with HSE06 and twice with dielectric-dependent PBE0, 6 runs (135 atoms): 125 to 267 s each on 16 vCPUs (AMD EPYC).", "melt and quench of the film with PET-MAD, 16 runs (176 atoms): 951 to 3,625 s each on 4 vCPUs (AMD EPYC, Intel Xeon).", "relaxation of the sheet on the film with PET-MAD and D3, 16 runs (212 atoms): 435 to 797 s each on 4 vCPUs (AMD EPYC).", "r²SCAN+rVV10 relaxation of the stack in our DFT code, 16 runs (212 atoms): 73 to 247 s each on 16 vCPUs (AMD EPYC, Intel Xeon)."]}